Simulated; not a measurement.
{"formula": "Y2Zn4Al3", "space_group": "Cmce", "property": "electric field gradients and quadrupole couplings", "method": {"name": "r²SCAN", "program": "dft", "known_error": "In our tests on 74 crystals, 83 quadrupole couplings of various elements lay typically 10% from the measured ones, and within 25% four times in five, though small ones can be far off."}, "notes": ["The gradients are for atoms at rest. Vzz is the tensor's principal value of largest size. A coupling is the size of eQVzz/h, for the isotope's tabulated quadrupole moment Q (Stone, IAEA, INDC(NDS)-0833, 2021). A site's number counts its element's sites in the structure's order."], "caution": "Some of these results are doubtful; see the notes after them.", "values": {"sites": {"Y": {"Vzz_1e21_V_per_m2": 4.23, "asymmetry": 0.01}, "Zn1": {"Vzz_1e21_V_per_m2": 2.74, "asymmetry": 0.06, "isotope": "67Zn", "quadrupole_coupling_size_MHz": 8.07, "highest_NQR_line_MHz": 2.42}, "Zn2": {"Vzz_1e21_V_per_m2": 2.09, "asymmetry": 0.87, "isotope": "67Zn", "quadrupole_coupling_size_MHz": 6.18, "highest_NQR_line_MHz": 1.67}, "Al1": {"Vzz_1e21_V_per_m2": -0.55, "asymmetry": 0.23, "Vzz_axis": "along a", "isotope": "27Al", "quadrupole_coupling_size_MHz": 1.94, "highest_NQR_line_MHz": 0.575}, "Al2": {"Vzz_1e21_V_per_m2": 2.21, "asymmetry": 0.92, "Vzz_axis": "at 90° to its shortest bond (to Zn)", "isotope": "27Al", "quadrupole_coupling_size_MHz": 7.83, "highest_NQR_line_MHz": 2.1}}}, "structure": {"cell": {"a": 5.721, "b": 15.257, "c": 7.584}, "sites": [["Y", "8f", 0, 0.1049, 0.4013], ["Zn", "8e", 0.25, 0.4346, 0.25], ["Zn", "8f", 0, 0.1731, 0.0155], ["Al", "4a", 0, 0, 0], ["Al", "8e", 0.25, 0.2674, 0.25]], "relaxed_in": "r²SCAN", "starting_structure": "a calculated one from the Alexandria database"}, "ground_state": {"method": "r²SCAN", "program": "dft", "energy_above_hull_meV_per_atom": 94, "magnetic_order": "none"}, "notes_on_the_results": {"notes": ["By Löwdin's projections, Al1's p orbital along the axis of Vzz holds 1.06 electrons, and the two across it 1.05 each on average; Al2's p orbital along the axis of Vzz holds 0.84 electrons, and the two across it 1.02 each on average. These counts move charge from anions to cations, so they compare only between sites with like neighbours, and to about 0.03 electron. In our tests an imbalance of under 0.2 electron followed the gradient poorly.", "At Y, Zn1 and Zn2, a coarser mesh of k-points may change the gradient by up to a quarter, or by 0.04 × 10²¹ V/m² where it is small.", "Where the asymmetry is near 1, Vzz's sign and axis say little."]}, "run_times": {"this_property": ["r²SCAN single point with electric field gradients, 2 runs (18 atoms): 12 s (320 k-points) and 23 s (672 k-points) on 16 vCPUs (Intel Xeon).", "r²SCAN single point (18 atoms, 320 k-points): 21 s on 16 vCPUs (Intel Xeon).", "Together these used 15 vCPU-minutes."]}}